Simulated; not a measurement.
{"formula": "MgAgInSn", "space_group": "Cm", "property": "orbital make-up of the electronic states", "method": {"name": "r²SCAN, with Löwdin's projections of the states", "program": "our DFT code", "known_error": "In our tests on 61 crystals, our DFT code and VASP agreed within 0.05 eV on a centre and 1 point on a share nine times in ten, but another choice of orbitals often changes a share by 10 to 60% of itself, and typically moves a centre by 0.1 eV, or by 0.3 for an early metal's d and 0.7 for a metal's p."}, "notes": ["Our DFT code projects the states on free atoms' orbitals, made orthogonal by Löwdin's method, and our own script averages over energy, so counts and shares are approximate.", "A shell's centre is the mean energy of the middle 80% of its filled states, over all its element's atoms, and its marks are the means around their 10% and 90% points. Its count includes its share of the bonds, so a formally empty shell has one too.", "Energies are from the Fermi level, and states are counted down to −12 eV, or −17 for In 5s, In 5p, Sn 5s and Sn 5p. A shell may have gaps between its marks, so its centre is a mean and needn't be a level. Weight in a distant band can pull a mark far out, and the centre too.", "Densities of states are of both spins, and are converged to about 5%, except beside narrow peaks and in dips. Those at the Fermi level are averaged over about 0.1 eV, so beside a steep edge they take in its tail.", "The rest of the states lies in shells that aren't named, such as most elements' outer s, or in no orbital, as between the atoms. Most metals' empty p shells aren't projected on, so their neighbours' counts and shares take in part of that weight.", "These states are calculated without spin–orbit coupling, which would split In 5p and Sn 5p.", "The remaining notes are on the crystal's structure and ground state.", "r²SCAN puts grey tin, the reference for Sn, about 0.1 eV per atom too far below white tin, the metal (against the real difference in Mehl et al., arXiv:2010.07168). So a metal's formation energy can be about 0.1 eV too high for each Sn atom, as our fit to measured intermetallics also finds, with a wide scatter. That changes its energy above the hull only where elemental Sn is a competing phase."], "caution": "The crystal's structure or ground state is in some doubt; see the notes after the results.", "structure": {"cell": {"a": 8.998, "b": 4.422, "c": 5.999, "beta": 126.28}, "sites": [["Mg", "2a", 0, 0, 0], ["Ag", "2a", 0.3892, 0, 0.2126], ["In", "2a", 0.1692, 0, 0.6438], ["Sn", "2a", 0.7622, 0, 0.3808]], "relaxed_in": "r²SCAN", "starting_structure": "a calculated one from the Alexandria database"}, "values": {"filled_shells": {"Ag 4d": {"electrons_per_atom": 9.8, "centre_eV": -5.52, "lower_mark_eV": -6.1, "upper_mark_eV": -4.6}, "In 5s": {"electrons_per_atom": 1.5, "centre_eV": -5.39, "lower_mark_eV": -9.0, "upper_mark_eV": -1.3}, "In 5p": {"electrons_per_atom": 2.3, "centre_eV": -3.39, "lower_mark_eV": -7.9, "upper_mark_eV": -0.7}, "Sn 5s": {"electrons_per_atom": 1.5, "centre_eV": -7.57, "lower_mark_eV": -9.6, "upper_mark_eV": -2.5}, "Sn 5p": {"electrons_per_atom": 3.3, "centre_eV": -3.05, "lower_mark_eV": -6.5, "upper_mark_eV": -0.8}}, "states_at_the_fermi_level_per_eV_per_atom": 0.31, "mean_states_per_eV_per_atom_in_ranges_from_the_fermi_level": {"−1.5 to 0 eV": 0.32, "−0.3 to 0 eV": 0.27, "0 to 0.3 eV": 0.29, "0 to 1.5 eV": 0.37}, "shares_at_the_fermi_level_percent": {"In 5p": 34, "Sn 5p": 26, "In 5s": 8, "Sn 5s": 6, "Ag 4d": 4, "the rest": 22}, "states_at_the_fermi_level_per_eV_per_atom_of_its_element": {"Ag 4d": 0.047, "In 5s": 0.098, "In 5p": 0.43, "Sn 5s": 0.071, "Sn 5p": 0.33}}, "ground_state": {"method": "r²SCAN", "program": "our DFT code", "energy_above_hull_meV_per_atom": 92, "magnetic_order": "none"}, "notes_on_the_results": {"notes": ["Within 1.5 eV of the Fermi level the density of states, per eV and atom and averaged over about 0.1 eV, is highest (0.43) at the upper end of that range. Within 1.5 eV of the Fermi level it is lowest (0.26) at −0.25 eV.", "The remaining notes are on the crystal's structure and ground state.", "The crystal's relaxation moved far from the starting structure."]}, "run_times": {"this_property": ["Our DFT code, r²SCAN single point with density of states (4 atoms, 10×10×10 k-mesh, 17×17×17 k-mesh for the density of states): 59 s on 16 vCPUs (Intel Xeon)."]}}